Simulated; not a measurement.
{"formula": "CaNi2P4", "space_group": "I4/mmm", "property": "orbital make-up of the electronic states", "method": {"name": "r²SCAN, with Löwdin's projections of the states", "program": "our DFT code", "known_error": "In our tests on 61 crystals, our DFT code and VASP agreed within 0.05 eV on a centre and 1 point on a share nine times in ten, but another choice of orbitals often changes a share by 10 to 60% of itself, and typically moves a centre by 0.1 eV, or by 0.3 for an early metal's d and 0.7 for a metal's p."}, "notes": ["Our DFT code projects the states on free atoms' orbitals, made orthogonal by Löwdin's method, and our own script averages over energy, so counts and shares are approximate.", "A shell's centre is the mean energy of the middle 80% of its filled states, over all its element's atoms, and its marks are the means around their 10% and 90% points. Its count includes its share of the bonds, so a formally empty shell has one too.", "Energies are from the Fermi level, and states are counted down to −12 eV, or −17 for P 3p. A shell may have gaps between its marks, so its centre is a mean and needn't be a level. Weight in a distant band can pull a mark far out, and the centre too.", "Densities of states are of both spins, and are converged to about 5%, except beside narrow peaks and in dips. Those at the Fermi level are averaged over about 0.1 eV, so beside a steep edge they take in its tail.", "The rest of the states lies in shells that aren't named, such as most elements' outer s, or in no orbital, as between the atoms. Most metals' empty p shells aren't projected on, so their neighbours' counts and shares take in part of that weight.", "The empty d shell of Ca is projected on for the shares, and not for the counts.", "The d shell of Ca is wide enough to take in part of the neighbours' states, so its weight at the Fermi level can be too high."], "caution": "The crystal's structure or ground state is in some doubt; see the notes after the results.", "values": {"filled_shells": {"Ni 3d": {"electrons_per_atom": 8.9, "centre_eV": -2.73, "lower_mark_eV": -4.8, "upper_mark_eV": -1.0}, "P 3p": {"electrons_per_atom": 3.7, "centre_eV": -5.03, "lower_mark_eV": -9.5, "upper_mark_eV": -1.6}}, "states_at_the_fermi_level_per_eV_per_atom": 0.25, "mean_states_per_eV_per_atom_in_ranges_from_the_fermi_level": {"−1.5 to 0 eV": 0.49, "−0.3 to 0 eV": 0.32, "0 to 0.3 eV": 0.25, "0 to 1.5 eV": 0.34}, "shares_at_the_fermi_level_percent": {"Ni 3d": 47, "P 3p": 38, "Ca 3d": 5, "the rest": 10}, "states_at_the_fermi_level_per_eV_per_atom_of_its_element": {"Ca 3d": 0.083, "Ni 3d": 0.41, "P 3p": 0.17}}, "structure": {"cell": {"a": 6.628, "c": 5.207}, "sites": [["Ca", "2a", 0, 0, 0], ["Ni", "4d", 0, 0.5, 0.25], ["P", "8j", 0.2655, 0.5, 0]], "relaxed_in": "r²SCAN", "starting_structure": "a calculated one from the Alexandria database"}, "ground_state": {"method": "r²SCAN", "program": "our DFT code", "energy_above_hull_meV_per_atom": 40, "magnetic_order": "none"}, "notes_on_the_results": {"notes": ["Within 1.5 eV of the Fermi level the density of states, per eV and atom and averaged over about 0.1 eV, is highest (0.92) at +1.40 eV. Within 1.5 eV of the Fermi level it is lowest (0.16) at +0.85 eV.", "The remaining notes are on the crystal's structure and ground state.", "Another structure of this formula, one built by analogy with a form of SrNi₂P₄, in space group Fddd, lies 10 meV per atom below the crystal."]}, "run_times": {"this_property": ["Our DFT code, r²SCAN single point with density of states, 2 runs (7 atoms, 9×9×9 k-mesh, 16×16×16 k-mesh for the density of states): 9 to 10 s each on 16 vCPUs (AMD EPYC).", "Of these, the runs added for the analysis of the shells (methods run: r²SCAN) used 2.4 vCPU-minutes.", "Of these, the runs added for the analysis of the Fermi level (methods run: r²SCAN) used 2.7 vCPU-minutes.", "A calculation may also rest on runs that weren't added for it."]}}